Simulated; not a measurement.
{"formula": "Ta2O5", "space_group": "Pbam", "property": "electric field gradients and quadrupole couplings", "method": {"name": "r²SCAN", "program": "dft", "known_error": "In our tests on 74 crystals, 83 quadrupole couplings of various elements lay typically 10% from the measured ones, and within 25% four times in five, though small ones can be far off."}, "notes": ["The gradients are for atoms at rest. Vzz is the tensor's principal value of largest size. A coupling is the size of eQVzz/h, for the isotope's tabulated quadrupole moment Q (Stone, IAEA, INDC(NDS)-0833, 2021). A site's number counts its element's sites in the structure's order.", "Spin–orbit coupling is left out, which can move the gradients at and beside Ta. In our tests it moved some heavy elements' by next to nothing, and Bi's in Bi₂Se₃ by over half.", "The remaining notes are on the crystal's structure and ground state.", "In a wide-gap oxide of Ti, V, Nb, Ta, Mo or W, the gap in r²SCAN is typically 0 to 15% below the measured edge of absorption, by our tests."], "caution": "Some of these results are doubtful; see the notes after them.", "structure": {"cell": {"a": 5.603, "b": 12.125, "c": 3.563}, "sites": [["Ta", "4g", 0.1471, 0.1424, 0], ["O", "2a", 0, 0, 0], ["O", "4g", -0.1177, 0.2281, 0], ["O", "4h", 0.2364, 0.618, 0.5]], "relaxed_in": "r²SCAN", "starting_structure": "a calculated one from the Materials Project"}, "values": {"sites": {"Ta": {"Vzz_1e21_V_per_m2": 28.7, "asymmetry": 0.1, "isotope": "181Ta", "quadrupole_coupling_size_MHz": 2202, "highest_NQR_line_MHz": 471}, "O1": {"Vzz_1e21_V_per_m2": 2.55, "asymmetry": 0.72, "Vzz_axis": "at 19° to its shortest bond (to Ta)", "isotope": "17O", "quadrupole_coupling_size_MHz": 1.58, "highest_NQR_line_MHz": 0.437}, "O2": {"Vzz_1e21_V_per_m2": 2.94, "asymmetry": 0.29, "Vzz_axis": "at 15° to its shortest bond (to Ta)", "isotope": "17O", "quadrupole_coupling_size_MHz": 1.82, "highest_NQR_line_MHz": 0.538}, "O3": {"Vzz_1e21_V_per_m2": 3.82, "asymmetry": 0.83, "Vzz_axis": "along c", "isotope": "17O", "quadrupole_coupling_size_MHz": 2.36, "highest_NQR_line_MHz": 0.644}}}, "ground_state": {"method": "r²SCAN", "program": "dft", "energy_above_hull_meV_per_atom": 114, "magnetic_order": "none"}, "notes_on_the_results": {"notes": ["By Löwdin's projections, O1's p orbital along the axis of Vzz holds 1.59 electrons, and the two across it 1.68 each on average; O2's p orbital along the axis of Vzz holds 1.57 electrons, and the two across it 1.67 each on average; O3's p orbital along the axis of Vzz holds 1.57 electrons, and the two across it 1.69 each on average. These counts move charge from anions to cations, so they compare only between sites with like neighbours, and to about 0.03 electron. In our tests an imbalance of under 0.2 electron followed the gradient poorly.", "Where the asymmetry is near 1, Vzz's sign and axis say little.", "The remaining notes are on the crystal's structure and ground state.", "The crystal's relaxation moved far from the starting structure.", "The crystal lies 114 meV per atom above another structure of this formula, one built by analogy with a form of Nb₂O₅, in space group C2/c.", "Another structure of this formula, one from the Materials Project in space group C2/m, lies 101 meV per atom below the crystal."]}, "run_times": {"this_property": ["r²SCAN single point with electric field gradients (14 atoms, 160 k-points): 12 s on 4 vCPUs (AMD EPYC).", "r²SCAN single point (14 atoms, 160 k-points): 14 s on 4 vCPUs (AMD EPYC).", "Together these used 1.7 vCPU-minutes."]}}